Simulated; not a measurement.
{"formula": "Rb3Ag2O4", "space_group": "Cmcm", "property": "electric field gradients and quadrupole couplings", "method": {"name": "r²SCAN", "program": "dft", "known_error": "In our tests on 74 crystals, none a known magnet or with a U, 83 quadrupole couplings lay typically 10% from the measured ones, but small ones can be far off, and in four salts with nearly degenerate d orbitals Fe's Mössbauer splittings were mostly 1.6 to 3 times too large."}, "notes": ["The gradients are for atoms at rest. Vzz is the tensor's principal value of largest size. A coupling is the size of eQVzz/h, for the isotope's tabulated quadrupole moment Q (Stone, IAEA, INDC(NDS)-0833, 2021). A site's number counts its element's sites in the structure's order.", "The gradients are those of the magnetic state, whose order, uneven filling of the orbitals or slight distortion can give a site a gradient or an asymmetry that the structure's symmetry forbids. Where it makes a site's atoms differ, the largest is given. An NQR line leaves out the hyperfine field of that order, which would split it.", "The remaining notes are on the crystal's structure and ground state.", "r²SCAN can choose the wrong magnetic order, or give one to a crystal that really has none."], "caution": "The crystal's structure or ground state is in some doubt; see the notes after the results.", "structure": {"cell": {"a": 6.427, "b": 9.646, "c": 11.942}, "sites": [["Rb", "4c", 0, 0.3072, 0.25], ["Rb", "8f", 0, 0.3474, 0.5681], ["Ag", "4a", 0, 0, 0], ["Ag", "4c", 0, 0.9328, 0.25], ["O", "16h", 0.212, 0.0709, 0.6094]], "relaxed_in": "r²SCAN", "starting_structure": "a guess, made by putting other elements into another crystal's structure, and relaxing or resizing it with learned potentials"}, "values": {"sites": {"Rb1": {"Vzz_1e21_V_per_m2": 4.42, "asymmetry": 0.54, "Vzz_axis": "along b", "isotope": "87Rb", "quadrupole_coupling_size_MHz": 14.3, "highest_NQR_line_MHz": 7.48}, "Rb2": {"Vzz_1e21_V_per_m2": 7.13, "asymmetry": 0.52, "Vzz_axis": "at 75° to its shortest bond (to O)", "isotope": "87Rb", "quadrupole_coupling_size_MHz": 23.0, "highest_NQR_line_MHz": 12.0}, "Ag1": {"Vzz_1e21_V_per_m2": 4.71, "asymmetry": 0.71}, "Ag2": {"Vzz_1e21_V_per_m2": 14.8, "asymmetry": 0.5}, "O": {"Vzz_1e21_V_per_m2": -10.4, "asymmetry": 0.79, "isotope": "17O", "quadrupole_coupling_size_MHz": 6.44, "highest_NQR_line_MHz": 1.76}}}, "ground_state": {"method": "r²SCAN", "program": "dft", "energy_above_hull_meV_per_atom": 0, "magnetic_order": "antiferromagnetic"}, "notes_on_the_results": {"notes": ["The remaining notes are on the crystal's structure and ground state.", "The crystal's relaxation began in space group Amm2 with 18 atoms in the primitive cell, and ended within 0.03 Å of the higher symmetry of space group Cmcm.", "Without a U, the gap in r²SCAN of a compound with moments on an open d shell can be several times too narrow."]}, "run_times": {"this_property": ["r²SCAN single point with electric field gradients (36 atoms, 72 k-points, spin-polarised): 4.6 min on 16 vCPUs (Intel Xeon)."]}}